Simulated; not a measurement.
{"formula": "Gd2W4O15", "space_group": "P-1", "property": "effective masses", "method": {"name": "r²SCAN without spin–orbit coupling or phonons, as the bare bands' conductivity masses, averaged over each edge's carriers at 300 K", "program": "The DFT code and BoltzTraP2 26.3.1"}, "notes": ["A carrier's mass is the harmonic mean over directions.", "The distance to the next band is the least at one k-point, among the states within 0.1 eV of the edge.", "Spin–orbit coupling on its heavy atoms can change the masses markedly.", "The moments are held in their order, which a real crystal may have lost at 300 K. Another order, even of nearly the same energy, can halve or double a heavy mass.", "Values are capped at 50 mₑ. A heavier mass is only rough, and the interpolation's noise can make it far too light.", "Coordinates of k are in the reciprocal axes of the conventional cell.", "The remaining notes are on the crystal's structure and ground state.", "In a wide-gap oxide of Ti, V, Nb, Ta, Mo or W, the gap in r²SCAN is typically 0 to 15% below the measured edge of absorption, by our tests.", "r²SCAN can choose the wrong magnetic order, or give one to a crystal that really has none."], "caution": "Some of these results are doubtful; see the notes after them.", "structure": {"cell": {"a": 7.188, "b": 7.486, "c": 11.753, "alpha": 89.46, "beta": 83.36, "gamma": 83.78}, "sites": [["Gd", "2i", 0.1732, 0.0963, 0.2213], ["Gd", "2i", 0.2582, 0.5868, 0.78], ["W", "2i", 0.0666, 0.7662, 0.4811], ["W", "2i", 0.2206, 0.5816, 0.1274], ["W", "2i", 0.2715, 0.0813, 0.872], ["W", "2i", 0.4101, 0.3328, 0.4586], ["O", "2i", 0.0729, 0.4106, 0.181], ["O", "2i", 0.0882, 0.7338, 0.6296], ["O", "2i", 0.1164, 0.9684, 0.4054], ["O", "2i", 0.155, 0.9031, 0.8167], ["O", "2i", 0.1473, 0.7973, 0.1876], ["O", "2i", 0.1744, 0.2711, 0.5424], ["O", "2i", 0.1983, 0.1131, 0.0195], ["O", "2i", 0.1987, 0.578, 0.4135], ["O", "2i", 0.213, 0.6013, 0.9787], ["O", "2i", 0.2279, 0.2897, 0.8011], ["O", "2i", 0.3737, 0.2452, 0.324], ["O", "2i", 0.4202, 0.5021, 0.5998], ["O", "2i", 0.453, 0.5098, 0.1538], ["O", "2i", 0.4251, 0.827, 0.496], ["O", "2i", 0.4851, -0.0125, 0.1493]], "relaxed_in": "r²SCAN", "starting_structure": "a calculated one from the Materials Project"}, "values": {"electron_mass_mₑ": 12, "electron_masses_by_direction_mₑ": {"at 11° from a": 4.8, "at 11° from the normal to the ac plane": 30, "at 2° from the normal to the ab plane": "over 50"}, "electron_density_of_states_mass_mₑ": 11, "effective_density_of_conduction_states_at_300_K_per_cm3": 8.8e+20, "conduction_bottom_at": "zone-boundary point k = (0.5, 0, 0)", "distance_to_the_next_conduction_band_of_its_spin_eV": 0.01, "hole_mass_mₑ": 13, "hole_masses_by_direction_mₑ": {"at 2° from [1−10]": 6.1, "at 13° from [110]": 27, "at 13° from the normal to the ab plane": 41}, "hole_density_of_states_mass_mₑ": 12, "effective_density_of_valence_states_at_300_K_per_cm3": 1e+21, "valence_top_at": "near k = (−0.36, 0.21, 0.42)", "distance_to_the_next_valence_band_of_its_spin_eV": 0.0}, "ground_state": {"method": "r²SCAN", "program": "dft", "energy_above_hull_meV_per_atom": 29, "magnetic_order": "antiferromagnetic", "kind_of_order_is_decided_in_this_method": false}, "notes_on_the_results": {"notes": ["Electrons, whose edge lies at the zone-boundary point k = (0.5, 0, 0): 4.83 mₑ at 11° from a, 29.8 at 11° from the normal to the ac plane and 270 at 2° from the normal to the ab plane, with a harmonic mean of 12.3. Their density-of-states mass, with all bands and valleys, is 10.7 mₑ. At the edge's own wavevector, the next band of its spin lies 0.12 eV higher. Among the states within 0.1 eV of the edge, that vertical distance falls to about 0.01 eV.", "The conduction bottom may be gadolinium's empty 4f level, as it chiefly was in 13 of the 29 crystals with Gd and a gap over 4 eV whose edges we analysed. The electrons' masses then depend strongly on where that level falls, and in one repeat a second code's was nearly three times as heavy.", "A check of the slopes at some points suggests that the interpolation makes the holes about 8% too heavy.", "The remaining notes are on the crystal's structure and ground state.", "The crystal's relaxation moved far from the starting structure.", "The magnetic order is undecided, since the lowest states are too close to rank with confidence."], "on_the_method": {"known_error": "We have no test on magnets or on bands as narrow as its electrons' and holes', whose masses depend strongly on the functional, and whose real carriers often hop as small polarons."}}, "run_times": {"this_property": ["r²SCAN single point with band energies, 9 runs (42 atoms, 72 k-points, spin-polarised): from 2.0 min (bands at 46 k-points) to 7.7 min (bands at 160 k-points) on 16 vCPUs (AMD EPYC), summing to 41 min.", "BoltzTraP2, band interpolation and Boltzmann transport (42 atoms, 36 bands, 336 irreducible k-points): 13 s on 4 vCPUs (Intel Xeon).", "Together these used 11 vCPU-hours."]}}